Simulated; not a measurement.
{"formula": "AgCrHfS4", "space_group": "P2/m", "property": "effective masses", "method": {"name": "r²SCAN without spin–orbit coupling or phonons, as the bare bands' conductivity masses, averaged over each edge's carriers at 300 K", "program": "The DFT code and BoltzTraP2 26.3.1", "known_error": "We have no test on magnets, whose masses depend strongly on the functional."}, "notes": ["A carrier's mass is the harmonic mean over directions.", "The distance to the next band is the least at one k-point, among the states within 0.1 eV of the edge.", "The moments are held in their order, which a real crystal may have lost at 300 K. Another order, even of nearly the same energy, can halve or double a heavy mass.", "The remaining notes are on the crystal's structure and ground state.", "r²SCAN can choose the wrong magnetic order, or give one to a crystal that really has none."], "caution": "The crystal's structure or ground state is in some doubt; see the notes after the results.", "values": {"electron_mass_mₑ": 0.67, "electron_masses_by_direction_mₑ": {"along b": 0.27, "along [10−1]": 2.0, "at 21° from a": 3.9}, "electron_density_of_states_mass_mₑ": 1.6, "effective_density_of_conduction_states_at_300_K_per_cm3": 5e+19, "distance_to_the_next_conduction_band_of_its_spin_eV": 0.0, "hole_mass_mₑ": 0.74, "hole_masses_by_direction_mₑ": {"at 31° from [10−1]": 0.4, "along b": 1.2, "at 8° from [101]": 1.3}, "hole_density_of_states_mass_mₑ": 0.94, "effective_density_of_valence_states_at_300_K_per_cm3": 2.3e+19, "distance_to_the_next_valence_band_of_its_spin_eV": 0.01}, "structure": {"cell": {"a": 6.128, "b": 3.604, "c": 12.964, "beta": 86.31}, "sites": [["Ag", "1a", 0, 0, 0], ["Ag", "1h", 0.5, 0.5, 0.5], ["Cr", "2m", 0.0385, 0, 0.7478], ["Hf", "2n", 0.5268, 0.5, 0.7541], ["S", "2m", 0.2788, 0, 0.3569], ["S", "2m", 0.3437, 0, 0.8648], ["S", "2n", 0.1309, 0.5, 0.1461], ["S", "2n", 0.2011, 0.5, 0.6432]], "relaxed_in": "r²SCAN", "starting_structure": "a calculated one from the Materials Project"}, "ground_state": {"method": "r²SCAN", "program": "dft", "energy_above_hull_meV_per_atom": 28, "magnetic_order": "antiferromagnetic"}, "notes_on_the_results": {"notes": ["The magnetic cell is twice as large as the crystal's primitive cell. That folds the bands, so the next band can be the same one, brought from another wavevector.", "The remaining notes are on the crystal's structure and ground state.", "Another structure of this formula, one from the Materials Project in space group Imma, lies 24 meV per atom below the crystal.", "Without a U, the gap in r²SCAN of a compound with moments on an open d shell can be several times too narrow."]}, "run_times": {"this_property": ["r²SCAN single point with band energies, 9 runs (28 atoms, 72 k-points, spin-polarised): from 54 s (bands at 1 k-point) to 6.2 min (bands at 160 k-points) on 16 vCPUs, summing to 21 min.", "BoltzTraP2, band interpolation and Boltzmann transport (28 atoms, 22 bands, 740 irreducible k-points): 32 s on 4 vCPUs (AMD EPYC).", "Together these used 5.7 vCPU-hours."]}}